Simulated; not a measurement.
{"fragment": "CH2CN", "formula": "C2H2N", "face": "NiSi(010)", "about": "Part of a network of reactions for the thermal atomic layer deposition of NiSi on itself. The slab was cut from the crystal at rev-vdW-DF2's lattice (a = 5.156, b = 3.364, c = 5.600 Å), and is 6.7 Å thick, with its lowest 40% of atoms held and Ni and Si outermost. In rev-vdW-DF2 its surface energy is 16% above that of the lowest face that was tried, (111), at chemical potentials midway between those of the film's equilibria with its two neighbouring solids. In rev-vdW-DF2's tests of this slab with Cl, CO and an adatom, a finer k-mesh than the energies' moved an energy of adsorption by up to 0.01 eV (0.9%), a wider cell (where the site was the same) by 0.05 eV (3.9%), and more held layers by 0.03 eV (2.3%), where the percentages are of those energies' mean size. Large adsorbates in the wide cell also shift the top atoms sideways, by up to 0.5 Å, which those tests don't cover. ", "method": "Plane-wave PAW DFT. rev-vdW-DF2 made the structures and vibrations, from starts that learned potentials proposed, and r²SCAN+rVV10, optB88-vdW and RPBE are single points on those structures. optB88-vdW is close kin to rev-vdW-DF2, so their agreement shows little, and RPBE has no dispersion, so it binds large fragments too weakly. A star marks what is adsorbed. Each fragment is alone in its cell on a clean face, where a film that grows is crowded and rough. Energies are electronic, with no zero-point energy unless they say so. The slab is Ni40Si40, with its lowest 32 atoms held, in a cell of 1.16 nm² by 22.5 Å, with a dipole correction. Its k-mesh is 2×2 shifted for structures and 3×3 shifted for energies, which are extrapolated from a Gaussian smearing of 0.2 eV. Each energy had a search for lower electronic states. rev-vdW-DF2's also tested for a magnet, and the other methods have spin only where it found one. Free molecules and solids were relaxed in rev-vdW-DF2 too, in cells and meshes of their own, and each method has one cutoff for them and the slab. Atoms count as bonded within 1.22 times the sum of their covalent radii plus 0.1 Å, and hollows of different stacking aren't told apart. Wavenumbers are with the slab held still, so by the reduced mass the stretch of a bond to one of its atoms is too low, by up to about half where that atom is much the lighter.", "search": "The learned potential PET-MAD relaxed 112 starts, which were made by docking it at random sites. It then tried 64 changes to the lowest. Another learned potential relaxed 144 more starts. DFT relaxed 5 of the proposed structures.", "known_errors": ["Against 9 binding energies of H, O and small molecules on Ru, Rh and Ir, derived from measurements, the mean absolute error was 0.33 eV (29% of the mean size) in rev-vdW-DF2, 0.49 (43%) in r²SCAN+rVV10, 0.33 (29%) in optB88-vdW and 0.29 (25%) in RPBE. In rev-vdW-DF2, all of them were too strong. RPBE's error is mostly that of NH₃ and two alkanes, which it binds too weakly or not at all. In rev-vdW-DF2, 7 differences between them of over 0.2 eV (0.61 on average) were 25% off, and 100% had the right sign. So rev-vdW-DF2 missed our pass mark (0.2 eV and 25%, with differences under 50% off and 85% right in sign). Trends between faces are barely tested. No measured case had a halogen, a precursor or a large ligand, or was on Mo or a compound.", "A random 75 early fragments were searched again, about three times as hard and from another seed. In rev-vdW-DF2 that found a state over 0.1 eV lower (3% of a mean formation energy) in 6 of them, by at most 0.8 eV. The larger ones among them had had about 50 to 65 starts on PET-MAD, where later ones have 112."], "formation_energy_eV": {"reaction": "2 CH4(g) + NH3(g) → CH2CN* + 4.5 H2(g)", "rev-vdW-DF2": 2.27, "r²SCAN+rVV10": 2.45, "optB88-vdW": 2.2, "RPBE": 3.27, "range": "1.07 eV, 42% of their mean size (0.25 eV without RPBE)", "signs": "agree"}, "in_rev-vdW-DF2": {"bonded": "C to 1 Si (×2); N to 1 Ni and 1 Si", "bonds_to_the_slab_Å": {"C1–Si(s)": [2.0], "C4–Si(s)": [1.92], "N5–Si(s)": [1.8], "N5–Ni(s)": [2.05]}, "own_bonds_Å": {"C1–H2": 1.1, "C1–H3": 1.1, "C1–C4": 1.48, "C4–N5": 1.31}, "bader_charge_e": -1.96, "bader_charges_e": {"C1": -0.55, "H2": 0.05, "H3": 0.04, "C4": 0.0, "N5": -1.5}, "work_function_eV": {"clean": 5.01, "with_it": 4.82}, "d_band_centre_of_the_bonded_atoms_when_clean_eV": -1.77, "largest_move_of_a_slab_atom_Å": 0.34, "poses_and_their_eV_above_it_on_the_structures_mesh": [["C to 1 Si (×2); N to 1 Ni and 1 Si", 0.0], ["C to 1 Si; C to 1 Ni; N to 2 Si", 0.16], ["C to 1 Si; C to 1 Ni; N to 1 Ni and 1 Si", 0.22], ["C to 1 Si (×2); N to 1 Si", 0.22], ["C to 1 Ni; C to 1 Ni and 1 Si; N to 1 Si", 0.39]], "structure_Å": "C1 0.00 0.00 1.74; H2 0.84 0.00 2.44; H3 -0.88 0.51 2.16; C4 -0.34 -1.35 1.23; N5 0.48 -2.37 1.23; Si(s) 0.55 1.04 0.12; Si(s) -1.77 -1.28 -0.06; Si(s) 0.52 -3.74 0.07; Ni(s) 2.16 -2.10 0.08"}, "run_times": ["a search for a fragment's poses with the learned potential PET-MAD (85 atoms): 400 s on 16 vCPUs (AMD EPYC).", "relaxations with a learned potential, and not DFT (85 atoms): 17 s on one shared H100.", "rev-vdW-DF2 relaxation of a slab, 6 runs (80 to 85 atoms): 40 to 133 s each on 16 vCPUs (AMD EPYC, Intel Xeon).", "rev-vdW-DF2 single point on a slab, with a search for lower electronic states, 3 runs (80 to 85 atoms): 25 to 288 s each on 16 vCPUs (AMD EPYC, Intel Xeon).", "r²SCAN+rVV10 single point on a slab, with a search for lower electronic states, 2 runs (80 to 85 atoms): 128 to 243 s each on 16 vCPUs (AMD EPYC, Intel Xeon).", "optB88-vdW single point on a slab, with a search for lower electronic states, 2 runs (80 to 85 atoms): 48 to 62 s each on 16 vCPUs (Intel Xeon).", "RPBE single point on a slab, with a search for lower electronic states, 2 runs (80 to 85 atoms): 28 to 44 s each on 16 vCPUs (AMD EPYC).", "rev-vdW-DF2 force constants of an adsorbate by finite differences in the DFT code (85 atoms): 425 s on 16 vCPUs (AMD EPYC)."]}